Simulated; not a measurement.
{"formula": "FeRh3Zn2", "space_group": "P4/mmm", "property": "relaxed structure and formation energy", "method": {"name": "r²SCAN", "program": "dft", "known_error": "On magnetic metals in our tests, it missed measured formation enthalpies by 0.08 eV per atom and volumes by 2% on average. Its competing phases and elements may have used any of our builds. Put on one zero, their energies agreed within 0.13 meV per atom in nine of ten, but about one magnetic run in fifty ended in another state."}, "notes": ["A learned potential took the relaxation's first steps, and DFT finished it. No distortion of lower symmetry was looked for, except any that an order of spins or orbitals brings, so the crystal may be unstable against one.", "The hull is built from a list of measured and predicted phases of these elements, in the same method. Most of those were relaxed by a learned potential and then loosely by DFT, which in a few left the potential's cell as it was.", "In our tests the cohesive energies of 22 transition metals missed by 0.4 eV per atom on average, and a compound carries its elements' errors in proportion.", "The states at the Fermi level are averaged over about 0.1 eV.", "A label such as Rh1 counts that element's sites, in the structure's order.", "The formation energy is relative to ferromagnetic bcc Fe, fcc Rh and hcp Zn.", "Our list of phases has no other structure of this formula, so none was compared.", "r²SCAN puts the magnetic metals Cr, Fe and Co too low in energy beside many of their compounds, so one that has been made can seem unstable, most of all where that element is among its competing phases. In our tests, the formation energies of CoSb, Co₂P, Zr₂Co, HfCo₂, FeGe, FeSi and Cr₃Si lay about 0.1 to 0.2 eV per atom above measured ones, but those of Pt's alloys with Cr or Fe (CrPt₃, FePt, FePt₃ and Fe₃Pt) lay about as far below.", "The calculation leaves out spin–orbit coupling, which is strong on Rh, and can change or remove the moments, and with them the order and any gap.", "r²SCAN can give a metal moments that are too large, or that the real one lacks, and can choose the wrong order."], "structure": {"cell": {"a": 3, "c": 8.882}, "sites": [["Fe", "1a", 0, 0, 0], ["Rh", "1d", 0.5, 0.5, 0.5], ["Rh", "2h", 0.5, 0.5, 0.1633], ["Zn", "2g", 0, 0, 0.3346]], "relaxed_in": "r²SCAN", "before_relaxation": {"source": "a calculated one from the Alexandria database", "space_group": "P4/mmm", "cell": {"a": 3.032, "c": 8.97}, "sites": [["Fe", "1a", 0, 0, 0], ["Rh", "1d", 0.5, 0.5, 0.5], ["Rh", "2h", 0.5, 0.5, 0.1624], ["Zn", "2g", 0, 0, 0.3342]]}}, "values": {"formation_energy_eV_per_atom": -0.41, "energy_above_hull_meV_per_atom": 0, "cohesive_energy_eV_per_atom": 4.4, "band_gap_eV": 0.0, "states_at_fermi_level_per_eV_per_atom": 0.28, "unenhanced_sommerfeld_coefficient_mJ_per_K2_per_mol_of_atoms": 0.66, "density_g_per_cm3": 10.29, "volume_Å3_per_atom": 13.32, "magnetic_order": "antiferromagnetic", "kind_of_order_is_decided_in_this_method": true, "net_moment_μB_per_formula_unit": 0.0, "dimensions_of_bonding": 3, "is_polar": false, "nearest_neighbours_Å": {"Fe–Rh": 2.57, "Rh–Zn": 2.58}, "neighbours": {"Fe": "8 Rh at 2.57 Å, 2 Zn at 2.97 Å and 4 Fe at 3.00 Å", "Rh1": "8 Zn at 2.58 Å and 6 Rh (2 at 2.99 and 4 at 3.00 Å)", "Rh2": "4 Fe at 2.57 Å, 4 Zn at 2.61 Å and 6 Rh (1 at 2.90, 1 at 2.99 and 4 at 3.00 Å)", "Zn": "8 Rh (4 at 2.58 and 4 at 2.61 Å), 5 Zn (1 at 2.94 and 4 at 3.00 Å) and 1 Fe at 2.97 Å"}, "lowest_mixture_of_other_formulas": [{"formula": "FeRh2Zn", "space_group": "Fm-3m", "share_of_atoms": 0.667, "formation_energy_eV_per_atom": -0.398, "structure_is_from": "the Materials Project"}, {"formula": "RhZn", "space_group": "Pm-3m", "share_of_atoms": 0.333, "formation_energy_eV_per_atom": -0.436, "structure_is_from": "the Materials Project"}], "energy_above_that_mixture_meV_per_atom": 0}, "notes_on_the_results": {"notes": ["Its electrons could fill whole bands, but these overlap the next by at least 1.82 eV."]}, "run_times": {"relaxation_and_ground_state": ["The learned potential PET-OMat, first guess at the structure, which DFT may not use (6 atoms): 9 s on 4 vCPUs (AMD EPYC).", "r²SCAN single point, 12 runs: from 8 s (6 atoms, 128 k-points, spin-polarised) to 21 s (6 atoms, 1,152 k-points, spin-polarised) on 4 vCPUs (AMD EPYC), summing to 2.7 min.", "r²SCAN single point, 4 runs (spin-polarised): from 9 s (12 atoms, 300 k-points, light settings) to 26 s (24 atoms, 192 k-points, light settings) on 16 vCPUs (AMD EPYC), summing to 57 s.", "r²SCAN relaxation (6 atoms, 432 k-points, spin-polarised, 6 steps): 17 s on 4 vCPUs (AMD EPYC).", "r²SCAN relaxation (12 atoms, 576 k-points, spin-polarised, 5 steps): 21 s on 16 vCPUs (AMD EPYC).", "r²SCAN single point with band energies (12 atoms, 576 k-points, bands at 155 k-points, spin-polarised): 19 s on 16 vCPUs (AMD EPYC).", "Together these used 38 vCPU-minutes."]}}